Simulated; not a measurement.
{"series": "Ions by the loss of OSiMe3 from Sb(OSiMe3)X2, in the gas", "what_changes": "the ligand X", "about": "These values are gathered from the members' own records, and the series may have further members that aren't given here. A pair of members is compared in the methods that have both. The methods disagree on it if two put it in opposite orders, each by more than any stated margin, and it's otherwise too close to tell if one is within that margin. Signs are counted likewise. A percentage is null where the mean size is within the margin. Agreement between methods doesn't show that they're right.", "quantities": [{"quantity": "the threshold at 0 K of dissociative attachment, with the electron on what is lost, in eV", "methods_and_checks": ["A threshold is the least energy that an electron has to bring for the parts at rest, with no barrier or resonance calculated, and a negative one means that the step gives out energy. Single points in PySCF, in a triple-zeta basis with diffuse functions (quadruple zeta for CCSD(T)), on ωB97X-D3(BJ) structures, with a shared spin–orbit shift and, unless the value is vertical, zero-point energy. A member may never have been made. Each ion has the lowest form that any start reached. Other isomers weren't searched for, and may lie lower. Thresholds of attachment aren't checked against measurements."], "members": [{"member": "e⁻ + SbH2(OSiMe3) → SbH2 + OSiMe3⁻ (X = H)", "ωB97M-V": 0.48, "PBE0-D3(BJ)": 0.53, "r²SCAN-D4": 0.43, "B2GP-PLYP-D3(BJ)": 0.54, "CCSD(T)": 0.47}, {"member": "e⁻ + SbMe2(OSiMe3) → SbMe2 + OSiMe3⁻ (X = Me)", "ωB97M-V": 0.8, "PBE0-D3(BJ)": 0.83, "r²SCAN-D4": 0.75, "B2GP-PLYP-D3(BJ)": 0.85, "CCSD(T)": 0.79}, {"member": "e⁻ + SbCl2(OSiMe3) → SbCl2 + OSiMe3⁻ (X = Cl)", "ωB97M-V": 0.94, "PBE0-D3(BJ)": 0.99, "r²SCAN-D4": 0.91, "B2GP-PLYP-D3(BJ)": 1.01, "CCSD(T)": 0.96}], "agreement": {"margin": 0.05, "all methods": {"on_each_member's_sign": {"agree": 3, "disagree": 0}, "on_each_pair's_order": {"agree": 3, "disagree": 0}}, "PBE0-D3(BJ) against ωB97M-V": {"on_each_member's_sign": {"agree": 3, "disagree": 0}, "on_each_pair's_order": {"agree": 3, "disagree": 0}, "mean_difference": 0.0433, "mean_absolute_difference_as_percent_of_the_mean_size": 5.9, "mean_absolute_difference_in_changes_between_members_as_percent_of_their_mean_size": 4.3}, "r²SCAN-D4 against ωB97M-V": {"on_each_member's_sign": {"agree": 3, "disagree": 0}, "on_each_pair's_order": {"agree": 3, "disagree": 0}, "mean_difference": -0.0433, "mean_absolute_difference_as_percent_of_the_mean_size": 5.9, "mean_absolute_difference_in_changes_between_members_as_percent_of_their_mean_size": 4.3}, "B2GP-PLYP-D3(BJ) against ωB97M-V": {"on_each_member's_sign": {"agree": 3, "disagree": 0}, "on_each_pair's_order": {"agree": 3, "disagree": 0}, "mean_difference": 0.06, "mean_absolute_difference_as_percent_of_the_mean_size": 8.1, "mean_absolute_difference_in_changes_between_members_as_percent_of_their_mean_size": 4.3}, "CCSD(T) against ωB97M-V": {"on_each_member's_sign": {"agree": 3, "disagree": 0}, "on_each_pair's_order": {"agree": 3, "disagree": 0}, "mean_difference": 0.0, "mean_absolute_difference_as_percent_of_the_mean_size": 1.8, "mean_absolute_difference_in_changes_between_members_as_percent_of_their_mean_size": 6.5}}}, {"quantity": "the threshold at 0 K of dissociative ionisation, in eV", "methods_and_checks": ["A threshold is the least energy that an electron has to bring for the parts at rest, with no barrier or resonance calculated, and a negative one means that the step gives out energy. Single points in PySCF, in a triple-zeta basis with diffuse functions (quadruple zeta for CCSD(T)), on ωB97X-D3(BJ) structures, with a shared spin–orbit shift and, unless the value is vertical, zero-point energy. A member may never have been made. Each ion has the lowest form that any start reached. Other isomers weren't searched for, and may lie lower. The check that follows covers only the members that are marked as within it. On 16 measured thresholds of dissociative ionisation (of halomethanes, three hydrides and three carbonyls), ωB97M-V is off by a mean of 0.25 eV (2.1%), which passes the limit of 3% that was set beforehand, as do its trends."], "members": [{"member": "e⁻ + SbH2(OSiMe3) → SbH2⁺ + OSiMe3 + 2 e⁻ (X = H)", "ωB97M-V": 12.01, "PBE0-D3(BJ)": 12.0, "r²SCAN-D4": 12.07, "B2GP-PLYP-D3(BJ)": 12.11, "CCSD(T)": 12.11}, {"member": "e⁻ + SbMe2(OSiMe3) → SbMe2⁺ + OSiMe3 + 2 e⁻ (X = Me)", "ωB97M-V": 11.17, "PBE0-D3(BJ)": 11.08, "r²SCAN-D4": 11.13, "B2GP-PLYP-D3(BJ)": 11.29, "CCSD(T)": 11.33}, {"member": "e⁻ + SbCl2(OSiMe3) → SbCl2⁺ + OSiMe3 + 2 e⁻ (X = Cl)", "ωB97M-V": 12.17, "PBE0-D3(BJ)": 12.05, "r²SCAN-D4": 12.01, "B2GP-PLYP-D3(BJ)": 12.26, "CCSD(T)": 12.29}], "agreement": {"margin": 0.05, "all methods": {"on_each_member's_sign": {"agree": 3, "disagree": 0}, "on_each_pair's_order": {"agree": 2, "disagree": 1}}, "PBE0-D3(BJ) against ωB97M-V": {"on_each_member's_sign": {"agree": 3, "disagree": 0}, "on_each_pair's_order": {"agree": 2, "disagree": 0, "too_close_to_tell": 1}, "mean_difference": -0.0733, "mean_absolute_difference_as_percent_of_the_mean_size": 0.6, "mean_absolute_difference_in_changes_between_members_as_percent_of_their_mean_size": 11.0}, "r²SCAN-D4 against ωB97M-V": {"on_each_member's_sign": {"agree": 3, "disagree": 0}, "on_each_pair's_order": {"agree": 2, "disagree": 1}, "mean_difference": -0.0467, "mean_absolute_difference_as_percent_of_the_mean_size": 0.7, "mean_absolute_difference_in_changes_between_members_as_percent_of_their_mean_size": 22.0}, "B2GP-PLYP-D3(BJ) against ωB97M-V": {"on_each_member's_sign": {"agree": 3, "disagree": 0}, "on_each_pair's_order": {"agree": 3, "disagree": 0}, "mean_difference": 0.103, "mean_absolute_difference_as_percent_of_the_mean_size": 0.9, "mean_absolute_difference_in_changes_between_members_as_percent_of_their_mean_size": 3.0}, "CCSD(T) against ωB97M-V": {"on_each_member's_sign": {"agree": 3, "disagree": 0}, "on_each_pair's_order": {"agree": 3, "disagree": 0}, "mean_difference": 0.127, "mean_absolute_difference_as_percent_of_the_mean_size": 1.1, "mean_absolute_difference_in_changes_between_members_as_percent_of_their_mean_size": 6.0}}}, {"quantity": "the threshold at 0 K of dissociative attachment, with the electron on what remains, in eV", "methods_and_checks": ["A threshold is the least energy that an electron has to bring for the parts at rest, with no barrier or resonance calculated, and a negative one means that the step gives out energy. Single points in PySCF, in a triple-zeta basis with diffuse functions (quadruple zeta for CCSD(T)), on ωB97X-D3(BJ) structures, with a shared spin–orbit shift and, unless the value is vertical, zero-point energy. A member may never have been made. Each ion has the lowest form that any start reached. Other isomers weren't searched for, and may lie lower. Thresholds of attachment aren't checked against measurements."], "members": [{"member": "e⁻ + SbH2(OSiMe3) → SbH2⁻ + OSiMe3 (X = H)", "ωB97M-V": 2.06, "PBE0-D3(BJ)": 1.97, "r²SCAN-D4": 1.92, "B2GP-PLYP-D3(BJ)": 2.25, "CCSD(T)": 2.19}, {"member": "e⁻ + SbMe2(OSiMe3) → SbMe2⁻ + OSiMe3 (X = Me)", "ωB97M-V": 2.85, "PBE0-D3(BJ)": 2.79, "r²SCAN-D4": 2.76, "B2GP-PLYP-D3(BJ)": 3.01, "CCSD(T)": 2.94}, {"member": "e⁻ + SbCl2(OSiMe3) → SbCl2⁻ + OSiMe3 (X = Cl)", "note": "The methods disagree on the spin of SbCl2⁻: the triplet is lower in PBE0-D3(BJ) and r²SCAN-D4, by up to 0.10 eV. The relaxed SbCl2⁻ is taken as the singlet in every method.", "ωB97M-V": 1.95, "PBE0-D3(BJ)": 1.93, "r²SCAN-D4": 1.95, "B2GP-PLYP-D3(BJ)": 2.15, "CCSD(T)": 2.12}], "agreement": {"margin": 0.05, "all methods": {"on_each_member's_sign": {"agree": 3, "disagree": 0}, "on_each_pair's_order": {"agree": 2, "disagree": 0, "too_close_to_tell": 1}}, "PBE0-D3(BJ) against ωB97M-V": {"on_each_member's_sign": {"agree": 3, "disagree": 0}, "on_each_pair's_order": {"agree": 2, "disagree": 0, "too_close_to_tell": 1}, "mean_difference": -0.0567, "mean_absolute_difference_as_percent_of_the_mean_size": 2.5, "mean_absolute_difference_in_changes_between_members_as_percent_of_their_mean_size": 7.8}, "r²SCAN-D4 against ωB97M-V": {"on_each_member's_sign": {"agree": 3, "disagree": 0}, "on_each_pair's_order": {"agree": 2, "disagree": 0, "too_close_to_tell": 1}, "mean_difference": -0.0767, "mean_absolute_difference_as_percent_of_the_mean_size": 3.4, "mean_absolute_difference_in_changes_between_members_as_percent_of_their_mean_size": 15.6}, "B2GP-PLYP-D3(BJ) against ωB97M-V": {"on_each_member's_sign": {"agree": 3, "disagree": 0}, "on_each_pair's_order": {"agree": 3, "disagree": 0}, "mean_difference": 0.183, "mean_absolute_difference_as_percent_of_the_mean_size": 8.0, "mean_absolute_difference_in_changes_between_members_as_percent_of_their_mean_size": 4.4}, "CCSD(T) against ωB97M-V": {"on_each_member's_sign": {"agree": 3, "disagree": 0}, "on_each_pair's_order": {"agree": 3, "disagree": 0}, "mean_difference": 0.13, "mean_absolute_difference_as_percent_of_the_mean_size": 5.7, "mean_absolute_difference_in_changes_between_members_as_percent_of_their_mean_size": 8.9}}}]}